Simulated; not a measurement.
{"formula": "La2Ga3", "space_group": "Cmce", "property": "Bader charges", "method": {"name": "r²SCAN, with Bader's analysis of the density", "program": "our DFT code", "known_error": "In our tests on over 100 crystals, our DFT code's and VASP's mean charges of an element differed by 0.01 e in the median, and by about 0.3 e at most, in perchlorates, where our DFT code's match a calculation with all the electrons."}, "notes": ["Sites are numbered by element in the order of the structure's list, and are given only where an element's atoms differ by 0.05 e or more.", "A Bader charge is not an oxidation state: in a salt it's usually smaller, and in an alloy it also counts how the atoms share the space.", "Our own script averages the atoms' charges, and gives any maximum of the density on a bond between two like atoms of a non-metal or metalloid to those atoms.", "Electrons between the atoms, as in an electride, count as an atom's unless the density has a maximum there."], "values": {"mean_charges_e": {"La": 1.25, "Ga": -0.84}, "charges_of_unlike_sites_e": {"Ga1": -0.74, "Ga2": -0.89}, "mean_basin_volumes_Å3": {"La": 25.0, "Ga": 24.2}}, "structure": {"cell": {"a": 5.785, "b": 10.651, "c": 7.949}, "sites": [["La", "8f", 0, 0.1551, 0.4002], ["Ga", "4a", 0, 0, 0], ["Ga", "8e", 0.25, 0.4008, 0.25]], "relaxed_in": "r²SCAN", "starting_structure": "a guess, made by putting other elements into a known structure and scaling its cell"}, "ground_state": {"method": "r²SCAN", "program": "our DFT code", "energy_above_hull_meV_per_atom": 100, "magnetic_order": "none"}, "notes_on_the_results": {"notes": ["The remaining notes are on the crystal's structure and ground state.", "Another structure of this formula, one from Alexandria in space group Cmcm, lies 100 meV per atom below the crystal."]}, "run_times": {"this_property": ["Our DFT code, r²SCAN single point with Bader charges (10 atoms, 400 k-points): 71 s on 4 vCPUs (Intel Xeon)."]}}